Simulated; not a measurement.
{"formula": "AlTaO4", "space_group": "I4_1md", "property": "point defect", "of": {"defect": "N on O's site", "site": ["O", "8b", 0, 0.1941, 0.7623]}, "method": {"name": "r²SCAN supercell at one k-point, searched from several starting structures in PBEsol, relaxed in VASP, given its energies by single points in our DFT code, corrected for its size, and set against HSE06's band edges", "program": "VASP 6.6.1 for the supercells' structures, with our DFT code for their energies, our DFT code for the band edges and the permittivity, and pydefect 0.10.1 for the correction", "known_error": "Twenty-four acceptors' levels were 0.26 eV from measured ones on average, and mostly too deep; formation energies were 0.5 eV off for Schottky and Frenkel pairs, nearly all in halides, and a like calculation of neutral oxygen vacancies was 0.8 eV off. All those tests but the oxygen vacancies' had VASP's energies for the supercells, and not our DFT code's. The cells weren't relaxed again in our DFT code, which would usually change the energies only slightly. A capture's relaxation and emission peak are more sensitive to that."}, "notes": ["Charges from +1 to −1 were calculated, in a supercell of 96 atoms whose images lie 10.9 Å apart. There, at one mean-value k-point, away from Γ, VASP relaxed nine defect structures with PBEsol, and then, with r²SCAN, the best at each charge that the defect held. A relaxation stops, often at its first step in the second functional, once it is predicted to gain under 4 meV more in the first or 8 meV in the second, and that gain is counted. One that runs out of steps may have up to 50 meV left. The size correction (after Kumagai and Oba) uses a static permittivity of 18 to 35 by axis. Of two sites it is on the one that is lowest at a charge of −1, by 0.12 eV in PBEsol. Its other charges were started only there, and on another site its levels may differ.", "N₂ and O₂ are taken as no richer than at 1000 K and 1 bar, and all else is at 0 K.", "Only the nearest neighbours are listed, so longer bonds may be left out. In such a compound of Ta, HSE06's gap may be too wide as well as too narrow, and the levels' depths err with it. The edges' error also passes into the formation energies of charged states, and of those with a shallow or localised carrier.", "The remaining notes are on the crystal's structure and ground state.", "In a wide-gap oxide of Ti, V, Nb, Ta, Mo or W, the gap in r²SCAN is typically 0 to 15% below the measured edge of absorption, by our tests."], "caution": "Some of these results are doubtful; see the notes after them.", "structure": {"cell": {"a": 6.468, "c": 5.914}, "sites": [["Al", "4a", 0, 0, 0], ["Ta", "4a", 0, 0, 0.4895], ["O", "8b", 0, 0.1941, 0.7623], ["O", "8b", 0, 0.1997, 0.2486]], "relaxed_in": "r²SCAN", "starting_structure": "a calculated one from the Alexandria database"}, "values": {"host_band_gap_eV": 4.28, "stable_charges": [0, -1], "further_charges_may_be_stable": true, "transition_levels": [{"charges": "0/-1", "above_valence_band_eV": 1.63, "below_conduction_band_eV": 2.65}], "formation_energy_with_fermi_level_at_valence_band_top_eV": {"0": 2.7, "-1": 4.33}, "formation_energy_with_fermi_level_in_mid_gap_eV": 2.19, "growth_for_these_energies": {"favours_the_defect": "most", "chemical_potentials_from_elements_at_0_K_eV": {"N": -1.03, "O": -3.54}, "in_equilibrium_with": ["the phases into which the crystal would decompose, in its place", "N₂ gas at 1000 K and 1 bar", "solid Ta₂O₅ (structure by analogy)", "solid TaON from the Materials Project"]}, "unpaired_electrons": {"0": 1, "-1": 0}, "capture_of_a_carrier": {"charge_before": 0, "captures": "electron", "zero_phonon_line_eV": 2.65, "relaxation_energy_eV": null, "mean_phonon_energy_meV": null, "huang_rhys_factor": null, "classical_barrier_to_nonradiative_capture_eV": null, "emission_peak_if_radiative_eV": null, "emission_width_at_300_K_eV": null}}, "ground_state": {"method": "r²SCAN", "program": "our DFT code", "energy_above_hull_meV_per_atom": 42, "magnetic_order": "none"}, "notes_on_the_results": {"notes": ["Aligned by the mean electrostatic potential, HSE06's valence-band top lies 0.77 eV below r²SCAN's, and its conduction-band bottom 0.31 eV above r²SCAN's, whose gap is 3.19 eV with the supercell's settings. These values leave out spin–orbit coupling, which narrows the ground state's gap by 0.03 eV. Unless it is said below, a deep level stays put while those edges move, so its depth changes by that edge's shift.", "The formation energies and levels are from single points in our DFT code with r²SCAN, at the same k-point, on the structures that VASP relaxed: the perfect cell's and the defect's at charges of +1, 0 and −1. The elements' energies are our DFT code's too, as the chemical potentials are. The structures, the spins, the orbitals that decide which states count and the relaxation that follows a capture are VASP's. So are r²SCAN's own gap and band edges above, and the energy by which the perfect crystal traps a carrier, which therefore compares only roughly with the energies here.", "At a charge of −1, it has 1 Al at 1.90 Å and 2 Ta at 1.91 to 1.94 Å, where O had 1 Al at 1.88 Å and 2 Ta at 1.98 to 2.04 Å. At a charge of 0, with one unpaired electron and 68% of the atoms' spin on one N, it has 1 Al at 1.92 Å and 2 Ta at 2.04 to 2.09 Å, where O had 1 Al at 1.88 Å and 2 Ta at 1.98 to 2.04 Å. At a charge of +1, it has 1 Al at 1.93 Å and 2 Ta at 2.03 to 2.10 Å, where O had 1 Al at 1.88 Å and 2 Ta at 1.98 to 2.04 Å.", "These energies put the crystal 14 meV per atom above its competing phases of other formulas, which is within the functional's error, so it is taken as level with them, which narrows the chemical potentials' range or fixes them.", "At a charge of 0 the defect can capture an electron from the conduction-band bottom, which frees 2.65 eV. The energy that the atoms then give to phonons is too sensitive to the small forces that were left on the initial structure, so it isn't given, and nor is what follows from it. Any error in HSE06's gap passes into these energies. The electron is taken from its band's edge, though by this method it first traps itself in this crystal, by 0.26 eV, which would lower the zero-phonon line by as much.", "At a charge of +1, but for the move of the valence-band top to HSE06's, holes are bound hardly more deeply than in the perfect crystal, if at all, and may lie on the host. So that charge isn't counted. Whether a charge more positive than 0 is stable isn't known, since that turns on an energy that this method can't give.", "These numbers aren't settled, and are only for information. With the Fermi level at the valence-band top, the formation energy came out at 2.35 eV at a charge of +1. Counted from the valence-band top, the runs put the level (+1/0) at 0.35 eV.", "The remaining notes are on the crystal's structure and ground state.", "The crystal lies 42 meV per atom above another structure of this formula, a measured one (COD 9004254) in space group Pbcn."]}, "run_times": {"this_property": ["Our DFT code, r²SCAN single point (12 atoms, 72 k-points): 15 s on 4 vCPUs (Intel Xeon).", "Our DFT code, HSE06 single point (12 atoms, 45 k-points): 11 s on 16 vCPUs (AMD EPYC).", "Our DFT code, r²SCAN single point with band energies (12 atoms, 192 k-points, bands at 4 k-points): 7 s on 4 vCPUs (Intel Xeon).", "Our DFT code, r²SCAN DFPT Γ-point phonons, permittivity and Born charges with their ground state (12 atoms, 72 k-points, further k-points of its own for the field's response): 22 s on 16 vCPUs (AMD EPYC).", "pydefect, finite-size charge corrections, 11 runs: 2 to 3 s each on 4 vCPUs (AMD EPYC), summing to 24 s.", "Our DFT code, r²SCAN single point, 4 runs (96 atoms, 1 k-point): from 59 s to 3.2 min (spin-polarised) on 4 vCPUs (Intel Xeon), summing to 7.6 min.", "Its runs, timed or not, include those on the perfect crystal, and any on an element, but not those behind its hull of competing phases."]}}